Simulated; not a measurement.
{"formula": "BaSrTa2O7", "space_group": "Immm", "property": "electronic permittivity and Born charges", "method": {"name": "HSE06 perturbation theory, with the ions held, on the structure from r²SCAN", "program": "dft", "known_error": "In our tests of HSE06 on 19 crystals without moments, the electronic permittivity was typically 2% from the measured one, and at worst 35% too low."}, "notes": ["The indices and the reflectance, at normal incidence, hold well below the gap and above the vibrations, and the polarisability is by Clausius and Mossotti's relation. A single permittivity is a mean over directions, and the single index and the reflectance follow from the mean electronic permittivity. The principal indices are listed lowest first, and the birefringence is their spread.", "Tensors have x along a and y in the plane of a and b, and a Born tensor is that of the atom at its site's listed position, with a row for each direction of the field. An element's sites are numbered in the structure's order.", "The structure's stability wasn't tested in HSE06.", "The values leave out spin–orbit coupling.", "The remaining notes are on the crystal's structure and ground state.", "The gap in r²SCAN is typically 20 to 30% too narrow, by our tests."], "values": {"electronic_permittivity": 4.0, "refractive_index": 2.0, "principal_refractive_indices": [1.97, 2.004, 2.026], "birefringence": 0.056, "reflectance_below_the_gap": 0.111, "electronic_polarisability_Å3_per_formula_unit": 19.0, "electronic_permittivity_tensor": [[4.02, 0, 0], [0, 4.1, 0], [0, 0, 3.88]], "born_charges_e": [{"site": "Ba", "mean": 2.82, "tensor": [[2.49, 0, 0], [0, 2.94, 0], [0, 0, 3.04]]}, {"site": "Sr1", "mean": 2.42, "tensor": [[2.58, 0, 0], [0, 2.35, 0], [0, 0, 2.32]]}, {"site": "Sr2", "mean": 2.45, "tensor": [[2.56, 0, 0], [0, 2.75, 0], [0, 0, 2.05]]}, {"site": "Ta", "mean": 7.06, "tensor": [[7.4, 0, 0], [0, 7.48, 0.24], [0, -0.31, 6.3]]}, {"site": "O1", "mean": -2.81, "tensor": [[-2.08, 0, 0], [0, -2.02, 0], [0, 0, -4.34]]}, {"site": "O2", "mean": -2.96, "tensor": [[-1.45, 0, 0], [0, -5.9, 0], [0, 0, -1.52]]}, {"site": "O3", "mean": -2.89, "tensor": [[-1.83, 0, 0], [0, -5.28, 0], [0, 0, -1.55]]}, {"site": "O4", "mean": -2.9, "tensor": [[-5.61, 0, 0], [0, -1.67, -0.01], [0, 0.05, -1.41]]}, {"site": "O5", "mean": -2.46, "tensor": [[-1.64, 0, 0], [0, -1.95, 0.43], [0, 0.28, -3.8]]}]}, "structure": {"cell": {"a": 3.993, "b": 7.838, "c": 20.294}, "sites": [["Ba", "4i", 0, 0, 0.2378], ["Sr", "2a", 0, 0, 0], ["Sr", "2d", 0.5, 0, 0.5], ["Ta", "8l", 0, 0.2519, 0.3972], ["O", "4h", 0, 0.2129, 0.5], ["O", "4i", 0, 0, 0.3877], ["O", "4j", 0.5, 0, 0.0795], ["O", "8l", 0, 0.2464, 0.0924], ["O", "8l", 0, 0.2964, 0.3072]], "relaxed_in": "r²SCAN", "starting_structure": "a measured one from the Crystallography Open Database"}, "ground_state": {"method": "r²SCAN", "program": "dft", "energy_above_hull_meV_per_atom": 0, "magnetic_order": "none"}, "run_times": {"this_property": ["HSE06 single point (22 atoms, 15 k-points): 14 s on 16 vCPUs (AMD EPYC).", "HSE06 DFPT permittivity and Born charges with their ground state (22 atoms, 15 k-points): 6.6 min on 16 vCPUs (AMD EPYC).", "Together these used 1.8 vCPU-hours."]}}